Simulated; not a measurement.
{"formula": "Co2Ir", "space_group": "Pnma", "property": "orbital make-up of the electronic states", "method": {"name": "r²SCAN, with Löwdin's projections of the states", "program": "our DFT code", "known_error": "In our tests on 61 crystals, our DFT code and VASP agreed within 0.05 eV on a centre and 1 point on a share nine times in ten, but another choice of orbitals often changes a share by 10 to 60% of itself, and typically moves a centre by 0.1 eV, or by 0.3 for an early metal's d and 0.7 for a metal's p."}, "notes": ["Our DFT code projects the states on free atoms' orbitals, made orthogonal by Löwdin's method, and our own script averages over energy, so counts and shares are approximate.", "A shell's centre is the mean energy of the middle 80% of its filled states, over all its element's atoms, and its marks are the means around their 10% and 90% points. Its count includes its share of the bonds, so a formally empty shell has one too.", "Energies are from the Fermi level, and states are counted down to −12 eV. A shell may have gaps between its marks, so its centre is a mean and needn't be a level. Weight in a distant band can pull a mark far out, and the centre too.", "Densities of states are of both spins, and are converged to about 5%, except beside narrow peaks and in dips. Those at the Fermi level are averaged over about 0.1 eV, so beside a steep edge they take in its tail.", "The rest of the states lies in shells that aren't named, such as most elements' outer s, or in no orbital, as between the atoms. Most metals' empty p shells aren't projected on, so their neighbours' counts and shares take in part of that weight.", "These states are calculated without spin–orbit coupling, which would split Ir 5d.", "The remaining notes are on the crystal's structure and ground state.", "r²SCAN puts the magnetic metals Cr, Fe and Co too low in energy beside many of their compounds, so one that has been made can seem unstable, most of all where that element is among its competing phases.", "The magnetic orders were compared without spin–orbit coupling, which is strong on Ir, and can change which is lowest.", "r²SCAN can give a metal moments that are too large, or that the real one lacks, and can choose the wrong order."], "caution": "The crystal's structure or ground state is in some doubt; see the notes after the results.", "structure": {"cell": {"a": 5.185, "b": 3.672, "c": 7.763}, "sites": [["Co", "4c", 0.1231, 0.25, 0.0826], ["Co", "4c", 0.119, 0.25, 0.7504], ["Ir", "4c", 0.134, 0.25, 0.4126]], "relaxed_in": "r²SCAN", "starting_structure": "a calculated one from the Alexandria database"}, "values": {"filled_shells": {"Co 3d": {"electrons_per_atom": 7.6, "centre_eV": -2.98, "lower_mark_eV": -5.3, "upper_mark_eV": -0.9}, "Ir 5d": {"electrons_per_atom": 8.1, "centre_eV": -3.51, "lower_mark_eV": -6.0, "upper_mark_eV": -0.8}}, "states_at_the_fermi_level_per_eV_per_atom": 0.88, "mean_states_per_eV_per_atom_in_ranges_from_the_fermi_level": {"−1.5 to 0 eV": 1.2, "−0.3 to 0 eV": 0.81, "0 to 0.3 eV": 0.93, "0 to 1.5 eV": 1.1}, "shares_at_the_fermi_level_percent": {"Co 3d": 64, "Ir 5d": 28, "the rest": 8}, "states_at_the_fermi_level_per_eV_per_atom_of_its_element": {"Co 3d": 0.84, "Ir 5d": 0.74}}, "ground_state": {"method": "r²SCAN", "program": "our DFT code", "energy_above_hull_meV_per_atom": 47, "magnetic_order": "ferromagnetic"}, "notes_on_the_results": {"notes": ["Within 1.5 eV of the Fermi level the density of states, per eV and atom and averaged over about 0.1 eV, is highest (1.65) at −1.25 eV. Within 1.5 eV of the Fermi level it is lowest (0.79) at −0.15 eV.", "The remaining notes are on the crystal's structure and ground state.", "Another structure of this formula, one from Alexandria in space group Cm, lies 25 meV per atom below the crystal."]}, "run_times": {"this_property": ["Our DFT code, r²SCAN single point with density of states (12 atoms, 350 k-points, 2,106-point k-mesh for the density of states, spin-polarised): 98 s on 16 vCPUs (Intel Xeon)."]}}